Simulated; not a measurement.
{"formula": "La2Co3IrP4", "space_group": "P-4m2", "property": "Mössbauer parameters", "of": {"nucleus": "193Ir"}, "method": {"name": "r²SCAN", "program": "dft", "known_error": "These runs use the DFT code's usual PAW data, as the ground state did."}, "notes": ["The hyperfine field rests on the calculated magnetic order, leaves out its orbital and dipolar parts, which can be as large, and isn't given as a value. It has hardly been tested at this nucleus, and may be several times off.", "Spin–orbit coupling is left out, which can move the gradients at and beside Ir. In our tests it moved some heavy elements' by next to nothing, and Bi's in Bi₂Se₃ by over half.", "The gradients are those of the magnetic state, whose order, uneven filling of the orbitals or slight distortion can give a site a gradient or an asymmetry that the structure's symmetry forbids.", "The remaining notes are on the crystal's structure and ground state.", "r²SCAN puts the magnetic metals Cr, Fe and Co too low in energy beside many of their compounds, so one that has been made can seem unstable, most of all where that element is among its competing phases.", "r²SCAN can give a metal moments that are too large, or that the real one lacks, and can choose the wrong order."], "structure": {"cell": {"a": 4.081, "c": 9.32}, "sites": [["La", "2g", 0, 0.5, 0.262], ["Co", "1a", 0, 0, 0], ["Co", "2g", 0, 0.5, 0.6064], ["Ir", "1b", 0.5, 0.5, 0], ["P", "1c", 0.5, 0.5, 0.5], ["P", "1d", 0, 0, 0.5], ["P", "2g", 0, 0.5, 0.8641]], "relaxed_in": "r²SCAN", "starting_structure": "a calculated one from the Alexandria database"}, "values": {"sites": {"Ir": {"isomer_shift_mm_per_s": -0.33, "quadrupole_splitting_mm_per_s": -0.58, "Vzz_1e21_V_per_m2": -3.73, "asymmetry": 0, "Vzz_axis": "along c", "contact_hyperfine_field_T": null}}}, "ground_state": {"method": "r²SCAN", "program": "dft", "energy_above_hull_meV_per_atom": 54, "magnetic_order": "antiferromagnetic"}, "notes_on_the_results": {"notes": ["The parameters are for atoms at rest. Velocities are for the γ ray of 73 keV. The splitting has the sign of eQVzz, for the ground level's tabulated quadrupole moment Q of +751 mb (Stone, IAEA, INDC(NDS)-0833, 2021).", "At Ir, a coarser mesh of k-points changes the quadrupole splitting by 0.04 mm/s.", "At Ir the calculation gives a contact hyperfine field of zero.", "By Löwdin's projections in the DFT code, Ir's d orbitals hold 8.08 electrons, and dxy + dx²−y² − (dxz + dyz)/2 − dz² is −0.13, with z along the axis of Vzz. These counts move charge from anions to cations, so they compare only between sites with like neighbours, and to about 0.03 electron. A positive imbalance makes Vzz more positive, but uneven p orbitals, which aren't counted, often outweigh it.", "The isomer shift is against Ir metal, from the density at the nucleus by a straight line that is fitted to the measured shifts of 7 sites. So few sites make the known error itself unsure, and five of them are complex ions, which we calculated in salts of our own choice."]}, "run_times": {"this_property": ["r²SCAN single point with electric field gradients (20 atoms, 800 k-points, spin-polarised): 3.0 min on 16 vCPUs (Intel Xeon).", "r²SCAN single point with electric field gradients on a coarser k-mesh as a check (20 atoms, 288 k-points, spin-polarised): 9.3 min on 4 vCPUs (Intel Xeon).", "r²SCAN single point (20 atoms, 288 k-points, spin-polarised): 83 s on 16 vCPUs (AMD EPYC).", "Together these used 1.8 vCPU-hours."]}}